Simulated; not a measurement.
{"series": "Oxygen vacancies in amorphous SnO₂", "what_changes": "the site, named by the metals about the O that was taken out", "about": "These values are gathered from the members' own records, and the series may have further members that aren't given here. A pair of members is compared in the methods that have both. The methods disagree on it if two put it in opposite orders, each by more than any stated margin, and it's otherwise too close to tell if one is within that margin. Signs are counted likewise. A percentage is null where the mean size is within the margin. Agreement between methods doesn't show that they're right.", "quantities": [{"quantity": "the level (+2/0) from the conduction edge, in eV", "methods_and_checks": ["Plane-wave PAW DFT, in periodic amorphous cells of 52 to 72 metal atoms that a learned potential quenched and r²SCAN relaxed. r²SCAN found the structures, and the hybrids are single points there. DD-PBE0 has 1/ε∞ of exact exchange, and HISS is a double range-separated hybrid. \"HSE06, relaxed\" is no single point, but has each structure converged again in HSE06. At each charge DFT relaxed starting structures about the site, and for a full shell that stayed there a learned potential proposed more. The lowest form at the site was taken, which needn't be the lowest in the cell. Where hops were searched, it then settled, step by step, into any lower minimum that it reaches with its electrons kept, either over less than 0.2 eV or, if that minimum is no hop away, by a way no higher than its lowest hop. Values are for the settled form unless they say otherwise. A vacancy lies at that O site of the perfect film which is left over when all O are matched to those by the least movement, so it can move while trapped electrons stay on some of the same metals. An ionised one often settles at another site, and its main level then includes that move. Annealing, which wasn't done, would let an ionised one find lower sites and the glass close up further about it, and so raise its levels. Where no other start held two electrons, some moved metals or an O by 1 to 3 Å to make room for them, and how fast such a form arises is unknown. A formation energy has the Fermi level at the conduction edge, counts O from ½O₂ and H from ½H₂ at rest, and has Kumagai and Oba's correction for a charge's images. A level (q/q′) is the Fermi level at which those charges tie. Levels are counted from the same method's conduction edge in the perfect cell, with its atoms at rest, so a negative one is in the gap and a positive one in the band. A site that has no such form, as one that traps nothing, has no value. A random sample of defects was repeated, across some tens of amorphous oxides of In or Sn with various other cations. From each method's conduction edge, 136 levels lay on average 0.53 eV higher in r²SCAN than in the RPA with G₀W₀'s edge, and 0.38 higher in HSE06 (20 and 14% of G₀W₀'s gap). DD-PBE0's and HISS's differed from the RPA's by 2 and 4% of it (root mean squares), though their gaps are 19 and 23% wider. None of those was a one-electron level, or that of a hydroxyl's own search. Shallow forms may ionise in a larger cell. Nothing that this method gives for defects in this film has been checked against measurements. Against six measured amorphous oxides with Sn or Mg, HSE06's gaps were on average 31% too narrow, and HISS's and DD-PBE0's 12 and 15% off (root mean squares). What follows is of the same method in oxides of In, Ga and Zn alone. We found no measured thermodynamic level or formation energy of this defect in an amorphous film, so those and their trends with composition are unchecked. In crystalline ZnO, each method makes the vacancy deep, with no stable +1 charge, as is observed. Its filled level's depth there was 32% (1.0 eV) less than its absorption peak's energy in HSE06, which misses our bar of 0.8 eV, and 9 to 11% less in DD-PBE0 and HISS. With no bar set, 53 neutral vacancies' filled levels in amorphous InGaZnO₄ were compared with the mean optical depths of states in two sorts of transistor, which were put down to vacancies only by comparison with DFT. On average HSE06's were 17 and 31% too shallow, DD-PBE0's 36 and 13% too deep, and HISS's within 15%. HSE06's gap of amorphous InGaZnO₄ is 21% under measured ones, and DD-PBE0's and HISS's are 8 to 9% over."], "members": [{"member": "cell 1, site 103 (Sn3)", "note": "Its trapped form is shallow in r²SCAN.", "r²SCAN": 0.33, "HSE06": 0.22, "DD-PBE0": -0.11, "HISS": -0.06, "HSE06, relaxed": 0.18}, {"member": "cell 1, site 122 (Sn2)", "r²SCAN": 0.09, "HSE06": -0.01, "DD-PBE0": -0.34, "HISS": -0.33, "HSE06, relaxed": -0.08}, {"member": "cell 1, site 63 (Sn4)", "note": "Its trapped form is shallow in r²SCAN.", "r²SCAN": 0.67, "HSE06": 0.58, "DD-PBE0": 0.26, "HISS": 0.36, "HSE06, relaxed": 0.48}, {"member": "cell 1, site 82 (Sn3)", "r²SCAN": 1.0, "HSE06": 1.07, "DD-PBE0": 0.75, "HISS": 0.97, "HSE06, relaxed": 1.0}, {"member": "cell 2, site 129 (Sn3)", "r²SCAN": 0.73, "HSE06": 0.54, "DD-PBE0": 0.2, "HISS": 0.22, "HSE06, relaxed": 0.5}, {"member": "cell 2, site 149 (Sn3)", "note": "Its trapped form is shallow in r²SCAN.", "r²SCAN": 1.47, "HSE06": 1.37, "DD-PBE0": 1.06, "HISS": 1.2, "HSE06, relaxed": 1.3}, {"member": "cell 2, site 153 (Sn3)", "r²SCAN": 0.88, "HSE06": 0.78, "DD-PBE0": 0.45, "HISS": 0.53, "HSE06, relaxed": 0.74}, {"member": "cell 2, site 63 (Sn3)", "r²SCAN": 2.15, "HSE06": 1.89, "DD-PBE0": 1.55, "HISS": 1.56, "HSE06, relaxed": 1.85}, {"member": "cell 3, site 57 (Sn2)", "r²SCAN": 0.64, "HSE06": 0.42, "DD-PBE0": 0.07, "HISS": -0.04, "HSE06, relaxed": 0.39}, {"member": "cell 3, site 63 (Sn3)", "r²SCAN": 1.06, "HSE06": 0.91, "DD-PBE0": 0.57, "HISS": 0.54, "HSE06, relaxed": 0.87}, {"member": "cell 3, site 76 (Sn3)", "r²SCAN": 2.05, "HSE06": 1.88, "DD-PBE0": 1.56, "HISS": 1.73, "HSE06, relaxed": 1.81}, {"member": "cell 3, site 96 (Sn2)", "r²SCAN": 0.27, "HSE06": 0.08, "DD-PBE0": -0.26, "HISS": -0.34, "HSE06, relaxed": 0.04}, {"member": "cell 4, site 150 (Sn3)", "r²SCAN": 0.94, "HSE06": 0.78, "DD-PBE0": 0.44, "HISS": 0.41}, {"member": "cell 4, site 154 (Sn3)", "note": "Its defect led to a lower form of the cell.", "r²SCAN": 0.48, "HSE06": 0.28, "DD-PBE0": -0.07, "HISS": -0.13, "HSE06, relaxed": 0.19}, {"member": "cell 4, site 73 (Sn3)", "note": "Its trapped form is shallow in r²SCAN.", "r²SCAN": 0.53, "HSE06": 0.42, "DD-PBE0": 0.09, "HISS": 0.14}, {"member": "cell 4, site 80 (Sn3)", "note": "Its trapped form is shallow in r²SCAN."}, {"member": "cell 5, site 112 (Sn3)", "r²SCAN": 0.58, "HSE06": 0.46, "DD-PBE0": 0.13, "HISS": 0.16}, {"member": "cell 5, site 114 (Sn3)", "r²SCAN": 1.0, "HSE06": 0.92, "DD-PBE0": 0.59, "HISS": 0.69, "HSE06, relaxed": 0.83}, {"member": "cell 5, site 87 (Sn3)", "r²SCAN": 1.31, "HSE06": 1.22, "DD-PBE0": 0.89, "HISS": 0.97, "HSE06, relaxed": 1.15}, {"member": "cell 5, site 96 (Sn3)", "note": "Its trapped form is shallow in r²SCAN.", "r²SCAN": 0.68, "HSE06": 0.58, "DD-PBE0": 0.25, "HISS": 0.3, "HSE06, relaxed": 0.5}, {"member": "cell 6, site 104 (Sn3)", "r²SCAN": 0.25, "HSE06": 0.18, "DD-PBE0": -0.17, "HISS": -0.17}, {"member": "cell 6, site 119 (Sn3)", "note": "Its defect led to a lower form of the cell.", "r²SCAN": -0.04, "HSE06": -0.1, "DD-PBE0": -0.45, "HISS": -0.43, "HSE06, relaxed": -0.14}, {"member": "cell 6, site 133 (Sn3)", "note": "Its defect led to a lower form of the cell.", "r²SCAN": 0.39, "HSE06": 0.28, "DD-PBE0": -0.05, "HISS": -0.03, "HSE06, relaxed": 0.18}, {"member": "cell 6, site 149 (Sn3)", "note": "Its trapped form is shallow in r²SCAN.", "r²SCAN": 0.78, "HSE06": 0.67, "DD-PBE0": 0.36, "HISS": 0.51, "HSE06, relaxed": 0.61}]}, {"quantity": "the level (+2/0) from the conduction edge once each charge has made the most downhill of its lowest few hops, if any, in eV", "methods_and_checks": ["Plane-wave PAW DFT, in periodic amorphous cells of 52 to 72 metal atoms that a learned potential quenched and r²SCAN relaxed. r²SCAN found the structures, and the hybrids are single points there. DD-PBE0 has 1/ε∞ of exact exchange, and HISS is a double range-separated hybrid. \"HSE06, relaxed\" is no single point, but has each structure converged again in HSE06. At each charge DFT relaxed starting structures about the site, and for a full shell that stayed there a learned potential proposed more. The lowest form at the site was taken, which needn't be the lowest in the cell. Where hops were searched, it then settled, step by step, into any lower minimum that it reaches with its electrons kept, either over less than 0.2 eV or, if that minimum is no hop away, by a way no higher than its lowest hop. Values are for the settled form unless they say otherwise. A vacancy lies at that O site of the perfect film which is left over when all O are matched to those by the least movement, so it can move while trapped electrons stay on some of the same metals. An ionised one often settles at another site, and its main level then includes that move. Annealing, which wasn't done, would let an ionised one find lower sites and the glass close up further about it, and so raise its levels. Where no other start held two electrons, some moved metals or an O by 1 to 3 Å to make room for them, and how fast such a form arises is unknown. A formation energy has the Fermi level at the conduction edge, counts O from ½O₂ and H from ½H₂ at rest, and has Kumagai and Oba's correction for a charge's images. A level (q/q′) is the Fermi level at which those charges tie. Levels are counted from the same method's conduction edge in the perfect cell, with its atoms at rest, so a negative one is in the gap and a positive one in the band. A site that has no such form, as one that traps nothing, has no value. A random sample of defects was repeated, across some tens of amorphous oxides of In or Sn with various other cations. From each method's conduction edge, 136 levels lay on average 0.53 eV higher in r²SCAN than in the RPA with G₀W₀'s edge, and 0.38 higher in HSE06 (20 and 14% of G₀W₀'s gap). DD-PBE0's and HISS's differed from the RPA's by 2 and 4% of it (root mean squares), though their gaps are 19 and 23% wider. None of those was a one-electron level, or that of a hydroxyl's own search. Shallow forms may ionise in a larger cell. Nothing that this method gives for defects in this film has been checked against measurements. Against six measured amorphous oxides with Sn or Mg, HSE06's gaps were on average 31% too narrow, and HISS's and DD-PBE0's 12 and 15% off (root mean squares). What follows is of the same method in oxides of In, Ga and Zn alone. We found no measured thermodynamic level or formation energy of this defect in an amorphous film, so those and their trends with composition are unchecked. In crystalline ZnO, each method makes the vacancy deep, with no stable +1 charge, as is observed. Its filled level's depth there was 32% (1.0 eV) less than its absorption peak's energy in HSE06, which misses our bar of 0.8 eV, and 9 to 11% less in DD-PBE0 and HISS. With no bar set, 53 neutral vacancies' filled levels in amorphous InGaZnO₄ were compared with the mean optical depths of states in two sorts of transistor, which were put down to vacancies only by comparison with DFT. On average HSE06's were 17 and 31% too shallow, DD-PBE0's 36 and 13% too deep, and HISS's within 15%. HSE06's gap of amorphous InGaZnO₄ is 21% under measured ones, and DD-PBE0's and HISS's are 8 to 9% over."], "members": [{"member": "cell 1, site 103 (Sn3)", "note": "Its trapped form is shallow in r²SCAN.", "r²SCAN": 0.74, "HSE06": 0.55, "DD-PBE0": 0.22, "HISS": 0.22, "HSE06, relaxed": 0.49}, {"member": "cell 1, site 122 (Sn2)", "r²SCAN": 0.48, "HSE06": 0.29, "DD-PBE0": -0.04, "HISS": -0.03, "HSE06, relaxed": 0.21}, {"member": "cell 1, site 63 (Sn4)", "note": "Its trapped form is shallow in r²SCAN.", "r²SCAN": 0.67, "HSE06": 0.58, "DD-PBE0": 0.26, "HISS": 0.36, "HSE06, relaxed": 0.48}, {"member": "cell 1, site 82 (Sn3)", "r²SCAN": 1.11, "HSE06": 0.98, "DD-PBE0": 0.64, "HISS": 0.63, "HSE06, relaxed": 0.92}, {"member": "cell 2, site 129 (Sn3)", "r²SCAN": 0.73, "HSE06": 0.54, "DD-PBE0": 0.2, "HISS": 0.22, "HSE06, relaxed": 0.5}, {"member": "cell 2, site 149 (Sn3)", "note": "Its trapped form is shallow in r²SCAN.", "r²SCAN": 1.6, "HSE06": 1.57, "DD-PBE0": 1.26, "HISS": 1.46, "HSE06, relaxed": 1.5}, {"member": "cell 2, site 153 (Sn3)", "r²SCAN": 0.88, "HSE06": 0.78, "DD-PBE0": 0.45, "HISS": 0.53, "HSE06, relaxed": 0.74}, {"member": "cell 2, site 63 (Sn3)", "r²SCAN": 2.15, "HSE06": 1.89, "DD-PBE0": 1.55, "HISS": 1.56, "HSE06, relaxed": 1.85}, {"member": "cell 3, site 57 (Sn2)", "r²SCAN": 0.64, "HSE06": 0.42, "DD-PBE0": 0.07, "HISS": -0.04, "HSE06, relaxed": 0.39}, {"member": "cell 3, site 63 (Sn3)", "r²SCAN": 1.09, "HSE06": 0.98, "DD-PBE0": 0.64, "HSE06, relaxed": 0.94}, {"member": "cell 3, site 76 (Sn3)", "r²SCAN": 2.19, "HSE06": 1.94, "DD-PBE0": 1.61, "HISS": 1.67, "HSE06, relaxed": 1.86}, {"member": "cell 3, site 96 (Sn2)", "r²SCAN": 0.27, "HSE06": 0.08, "DD-PBE0": -0.26, "HISS": -0.34, "HSE06, relaxed": 0.04}, {"member": "cell 4, site 150 (Sn3)", "r²SCAN": 0.94, "HSE06": 0.78, "DD-PBE0": 0.44, "HISS": 0.41}, {"member": "cell 4, site 154 (Sn3)", "note": "Its defect led to a lower form of the cell.", "r²SCAN": 0.86, "HSE06": 0.72, "DD-PBE0": 0.37, "HISS": 0.37, "HSE06, relaxed": 0.62}, {"member": "cell 4, site 73 (Sn3)", "note": "Its trapped form is shallow in r²SCAN.", "r²SCAN": 1.02, "HSE06": 0.89, "DD-PBE0": 0.56, "HISS": 0.62}, {"member": "cell 4, site 80 (Sn3)", "note": "Its trapped form is shallow in r²SCAN."}, {"member": "cell 5, site 112 (Sn3)", "r²SCAN": 0.81, "DD-PBE0": 0.32, "HISS": 0.28, "HSE06, relaxed": 0.59}, {"member": "cell 5, site 114 (Sn3)", "r²SCAN": 1.0, "HSE06": 0.92, "DD-PBE0": 0.59, "HISS": 0.69, "HSE06, relaxed": 0.83}, {"member": "cell 5, site 87 (Sn3)", "r²SCAN": 1.31, "HSE06": 1.22, "DD-PBE0": 0.89, "HISS": 0.97, "HSE06, relaxed": 1.15}, {"member": "cell 5, site 96 (Sn3)", "note": "Its trapped form is shallow in r²SCAN.", "r²SCAN": 0.74, "HSE06": 0.6, "DD-PBE0": 0.27, "HISS": 0.3, "HSE06, relaxed": 0.52}, {"member": "cell 6, site 104 (Sn3)", "r²SCAN": 0.33, "HSE06": 0.2, "DD-PBE0": -0.14, "HISS": -0.15}, {"member": "cell 6, site 119 (Sn3)", "note": "Its defect led to a lower form of the cell.", "r²SCAN": 0.3, "HSE06": 0.16, "DD-PBE0": -0.19, "HISS": -0.23, "HSE06, relaxed": 0.12}, {"member": "cell 6, site 133 (Sn3)", "note": "Its defect led to a lower form of the cell.", "r²SCAN": 0.52, "HSE06": 0.47, "DD-PBE0": 0.13, "HISS": 0.21}, {"member": "cell 6, site 149 (Sn3)", "note": "Its trapped form is shallow in r²SCAN.", "r²SCAN": 0.94, "HSE06": 0.87, "DD-PBE0": 0.55, "HISS": 0.76, "HSE06, relaxed": 0.79}]}, {"quantity": "the level (+2/0) from the conduction edge with both charges at the chosen site, before any settling elsewhere, in eV", "methods_and_checks": ["Plane-wave PAW DFT, in periodic amorphous cells of 52 to 72 metal atoms that a learned potential quenched and r²SCAN relaxed. r²SCAN found the structures, and the hybrids are single points there. DD-PBE0 has 1/ε∞ of exact exchange, and HISS is a double range-separated hybrid. \"HSE06, relaxed\" is no single point, but has each structure converged again in HSE06. At each charge DFT relaxed starting structures about the site, and for a full shell that stayed there a learned potential proposed more. The lowest form at the site was taken, which needn't be the lowest in the cell. Where hops were searched, it then settled, step by step, into any lower minimum that it reaches with its electrons kept, either over less than 0.2 eV or, if that minimum is no hop away, by a way no higher than its lowest hop. Values are for the settled form unless they say otherwise. A vacancy lies at that O site of the perfect film which is left over when all O are matched to those by the least movement, so it can move while trapped electrons stay on some of the same metals. An ionised one often settles at another site, and its main level then includes that move. Annealing, which wasn't done, would let an ionised one find lower sites and the glass close up further about it, and so raise its levels. Where no other start held two electrons, some moved metals or an O by 1 to 3 Å to make room for them, and how fast such a form arises is unknown. A formation energy has the Fermi level at the conduction edge, counts O from ½O₂ and H from ½H₂ at rest, and has Kumagai and Oba's correction for a charge's images. A level (q/q′) is the Fermi level at which those charges tie. Levels are counted from the same method's conduction edge in the perfect cell, with its atoms at rest, so a negative one is in the gap and a positive one in the band. A site that has no such form, as one that traps nothing, has no value. A random sample of defects was repeated, across some tens of amorphous oxides of In or Sn with various other cations. From each method's conduction edge, 136 levels lay on average 0.53 eV higher in r²SCAN than in the RPA with G₀W₀'s edge, and 0.38 higher in HSE06 (20 and 14% of G₀W₀'s gap). DD-PBE0's and HISS's differed from the RPA's by 2 and 4% of it (root mean squares), though their gaps are 19 and 23% wider. None of those was a one-electron level, or that of a hydroxyl's own search. Shallow forms may ionise in a larger cell. Nothing that this method gives for defects in this film has been checked against measurements. Against six measured amorphous oxides with Sn or Mg, HSE06's gaps were on average 31% too narrow, and HISS's and DD-PBE0's 12 and 15% off (root mean squares). What follows is of the same method in oxides of In, Ga and Zn alone. We found no measured thermodynamic level or formation energy of this defect in an amorphous film, so those and their trends with composition are unchecked. In crystalline ZnO, each method makes the vacancy deep, with no stable +1 charge, as is observed. Its filled level's depth there was 32% (1.0 eV) less than its absorption peak's energy in HSE06, which misses our bar of 0.8 eV, and 9 to 11% less in DD-PBE0 and HISS. With no bar set, 53 neutral vacancies' filled levels in amorphous InGaZnO₄ were compared with the mean optical depths of states in two sorts of transistor, which were put down to vacancies only by comparison with DFT. On average HSE06's were 17 and 31% too shallow, DD-PBE0's 36 and 13% too deep, and HISS's within 15%. HSE06's gap of amorphous InGaZnO₄ is 21% under measured ones, and DD-PBE0's and HISS's are 8 to 9% over."], "members": [{"member": "cell 1, site 103 (Sn3)", "note": "Its trapped form is shallow in r²SCAN.", "r²SCAN": 0.26, "HSE06": 0.15, "DD-PBE0": -0.18, "HISS": -0.12, "HSE06, relaxed": 0.09}, {"member": "cell 1, site 122 (Sn2)", "r²SCAN": 0.09, "HSE06": -0.01, "DD-PBE0": -0.34, "HISS": -0.33, "HSE06, relaxed": -0.08}, {"member": "cell 1, site 63 (Sn4)", "note": "Its trapped form is shallow in r²SCAN.", "r²SCAN": 0.57, "HSE06": 0.45, "DD-PBE0": 0.13, "HISS": 0.18, "HSE06, relaxed": 0.35}, {"member": "cell 1, site 82 (Sn3)", "r²SCAN": 0.6, "HSE06": 0.56, "DD-PBE0": 0.23, "HISS": 0.22}, {"member": "cell 2, site 129 (Sn3)", "r²SCAN": 0.73, "HSE06": 0.54, "DD-PBE0": 0.2, "HISS": 0.22, "HSE06, relaxed": 0.5}, {"member": "cell 2, site 149 (Sn3)", "note": "Its trapped form is shallow in r²SCAN.", "r²SCAN": 1.45, "HSE06": 1.33, "DD-PBE0": 1.02, "HISS": 1.12}, {"member": "cell 2, site 153 (Sn3)", "r²SCAN": 0.65, "HSE06": 0.51, "DD-PBE0": 0.18, "HISS": 0.21, "HSE06, relaxed": 0.48}, {"member": "cell 3, site 57 (Sn2)", "r²SCAN": 0.29, "HSE06": 0.06, "DD-PBE0": -0.29, "HISS": -0.42, "HSE06, relaxed": 0.01}, {"member": "cell 3, site 63 (Sn3)", "r²SCAN": 0.93, "HSE06": 0.77, "DD-PBE0": 0.43, "HISS": 0.39, "HSE06, relaxed": 0.73}, {"member": "cell 3, site 76 (Sn3)", "r²SCAN": 1.82, "HSE06": 1.56, "DD-PBE0": 1.23, "HISS": 1.3, "HSE06, relaxed": 1.49}, {"member": "cell 4, site 150 (Sn3)", "r²SCAN": 0.94, "HSE06": 0.78, "DD-PBE0": 0.44, "HISS": 0.41}, {"member": "cell 4, site 154 (Sn3)", "note": "Its defect led to a lower form of the cell.", "r²SCAN": 0.48, "HSE06": 0.28, "DD-PBE0": -0.07, "HISS": -0.13, "HSE06, relaxed": 0.19}, {"member": "cell 4, site 73 (Sn3)", "note": "Its trapped form is shallow in r²SCAN.", "r²SCAN": 0.53, "HSE06": 0.42, "DD-PBE0": 0.09, "HISS": 0.14}, {"member": "cell 4, site 80 (Sn3)", "note": "Its trapped form is shallow in r²SCAN.", "r²SCAN": 0.5, "HSE06": 0.38, "DD-PBE0": 0.06, "HISS": 0.11, "HSE06, relaxed": 0.32}, {"member": "cell 5, site 112 (Sn3)", "r²SCAN": -0.27, "HSE06": -0.6, "DD-PBE0": -0.96, "HISS": -1.23, "HSE06, relaxed": -0.67}, {"member": "cell 5, site 114 (Sn3)", "r²SCAN": 0.09, "HSE06": -0.05, "DD-PBE0": -0.38, "HISS": -0.38, "HSE06, relaxed": -0.13}, {"member": "cell 5, site 87 (Sn3)", "r²SCAN": 1.2, "HSE06": 1.1, "DD-PBE0": 0.77, "HISS": 0.84, "HSE06, relaxed": 1.03}, {"member": "cell 5, site 96 (Sn3)", "note": "Its trapped form is shallow in r²SCAN.", "r²SCAN": 0.59, "HSE06": 0.49, "DD-PBE0": 0.17, "HISS": 0.23, "HSE06, relaxed": 0.44}, {"member": "cell 6, site 104 (Sn3)", "r²SCAN": 0.25, "HSE06": 0.18, "DD-PBE0": -0.17, "HISS": -0.17}, {"member": "cell 6, site 119 (Sn3)", "note": "Its defect led to a lower form of the cell.", "r²SCAN": 0.07, "HSE06": -0.03, "DD-PBE0": -0.35, "HISS": -0.27, "HSE06, relaxed": -0.08}, {"member": "cell 6, site 133 (Sn3)", "note": "Its defect led to a lower form of the cell.", "r²SCAN": 0.39, "HSE06": 0.28, "DD-PBE0": -0.05, "HISS": -0.03, "HSE06, relaxed": 0.18}, {"member": "cell 6, site 149 (Sn3)", "note": "Its trapped form is shallow in r²SCAN.", "r²SCAN": 0.78, "HSE06": 0.67, "DD-PBE0": 0.36, "HISS": 0.51, "HSE06, relaxed": 0.61}]}, {"quantity": "the formation energy at charge +2, in eV", "methods_and_checks": ["Plane-wave PAW DFT, in periodic amorphous cells of 52 to 72 metal atoms that a learned potential quenched and r²SCAN relaxed. r²SCAN found the structures, and the hybrids are single points there. DD-PBE0 has 1/ε∞ of exact exchange, and HISS is a double range-separated hybrid. \"HSE06, relaxed\" is no single point, but has each structure converged again in HSE06. At each charge DFT relaxed starting structures about the site, and for a full shell that stayed there a learned potential proposed more. The lowest form at the site was taken, which needn't be the lowest in the cell. Where hops were searched, it then settled, step by step, into any lower minimum that it reaches with its electrons kept, either over less than 0.2 eV or, if that minimum is no hop away, by a way no higher than its lowest hop. Values are for the settled form unless they say otherwise. A vacancy lies at that O site of the perfect film which is left over when all O are matched to those by the least movement, so it can move while trapped electrons stay on some of the same metals. An ionised one often settles at another site, and its main level then includes that move. Annealing, which wasn't done, would let an ionised one find lower sites and the glass close up further about it, and so raise its levels. Where no other start held two electrons, some moved metals or an O by 1 to 3 Å to make room for them, and how fast such a form arises is unknown. A formation energy has the Fermi level at the conduction edge, counts O from ½O₂ and H from ½H₂ at rest, and has Kumagai and Oba's correction for a charge's images. A level (q/q′) is the Fermi level at which those charges tie. Levels are counted from the same method's conduction edge in the perfect cell, with its atoms at rest, so a negative one is in the gap and a positive one in the band. A site that has no such form, as one that traps nothing, has no value. A random sample of defects was repeated, across some tens of amorphous oxides of In or Sn with various other cations. From each method's conduction edge, 136 levels lay on average 0.53 eV higher in r²SCAN than in the RPA with G₀W₀'s edge, and 0.38 higher in HSE06 (20 and 14% of G₀W₀'s gap). DD-PBE0's and HISS's differed from the RPA's by 2 and 4% of it (root mean squares), though their gaps are 19 and 23% wider. None of those was a one-electron level, or that of a hydroxyl's own search. Shallow forms may ionise in a larger cell. Nothing that this method gives for defects in this film has been checked against measurements. Against six measured amorphous oxides with Sn or Mg, HSE06's gaps were on average 31% too narrow, and HISS's and DD-PBE0's 12 and 15% off (root mean squares). What follows is of the same method in oxides of In, Ga and Zn alone. We found no measured thermodynamic level or formation energy of this defect in an amorphous film, so those and their trends with composition are unchecked. In crystalline ZnO, each method makes the vacancy deep, with no stable +1 charge, as is observed. Its filled level's depth there was 32% (1.0 eV) less than its absorption peak's energy in HSE06, which misses our bar of 0.8 eV, and 9 to 11% less in DD-PBE0 and HISS. With no bar set, 53 neutral vacancies' filled levels in amorphous InGaZnO₄ were compared with the mean optical depths of states in two sorts of transistor, which were put down to vacancies only by comparison with DFT. On average HSE06's were 17 and 31% too shallow, DD-PBE0's 36 and 13% too deep, and HISS's within 15%. HSE06's gap of amorphous InGaZnO₄ is 21% under measured ones, and DD-PBE0's and HISS's are 8 to 9% over."], "members": [{"member": "cell 1, site 103 (Sn3)", "r²SCAN": 2.57, "HSE06": 2.54, "DD-PBE0": 3.24, "HISS": 3.55, "HSE06, relaxed": 2.61}, {"member": "cell 1, site 122 (Sn2)", "r²SCAN": 2.33, "HSE06": 2.28, "DD-PBE0": 2.99, "HISS": 3.42, "HSE06, relaxed": 2.41}, {"member": "cell 1, site 63 (Sn4)", "note": "Its own metals are Sn3.", "r²SCAN": 1.74, "HSE06": 1.87, "DD-PBE0": 2.58, "HISS": 2.99, "HSE06, relaxed": 1.99}, {"member": "cell 1, site 82 (Sn3)", "r²SCAN": 1.58, "HSE06": 1.25, "DD-PBE0": 1.93, "HISS": 1.9, "HSE06, relaxed": 1.38}, {"member": "cell 2, site 129 (Sn3)", "r²SCAN": 1.87, "HSE06": 1.95, "DD-PBE0": 2.66, "HISS": 3.06, "HSE06, relaxed": 2.02}, {"member": "cell 2, site 149 (Sn3)", "r²SCAN": 2.29, "HSE06": 2.41, "DD-PBE0": 3.12, "HISS": 3.55, "HSE06, relaxed": 2.49}, {"member": "cell 2, site 153 (Sn3)", "r²SCAN": 1.33, "HSE06": 1.24, "DD-PBE0": 1.93, "HISS": 2.1, "HSE06, relaxed": 1.33}, {"member": "cell 2, site 63 (Sn3)", "note": "Its own metals are Sn2.", "r²SCAN": 0.53, "HSE06": 0.69, "DD-PBE0": 1.41, "HISS": 1.85, "HSE06, relaxed": 0.78}, {"member": "cell 3, site 57 (Sn2)", "note": "Its own metals are Sn3.", "r²SCAN": 1.01, "HSE06": 1.11, "DD-PBE0": 1.82, "HISS": 2.23, "HSE06, relaxed": 1.17}, {"member": "cell 3, site 63 (Sn3)", "r²SCAN": 1.07, "HSE06": 1.25, "DD-PBE0": 1.97, "HISS": 2.56, "HSE06, relaxed": 1.31}, {"member": "cell 3, site 76 (Sn3)", "r²SCAN": 1.61, "HSE06": 1.49, "DD-PBE0": 2.18, "HISS": 2.36, "HSE06, relaxed": 1.56}, {"member": "cell 3, site 96 (Sn2)", "note": "Its own metals are Sn4.", "r²SCAN": 1.74, "HSE06": 1.84, "DD-PBE0": 2.56, "HISS": 2.98, "HSE06, relaxed": 1.92}, {"member": "cell 4, site 150 (Sn3)", "r²SCAN": 0.67, "HSE06": 0.69, "DD-PBE0": 1.4, "HISS": 1.75, "HSE06, relaxed": 0.78}, {"member": "cell 4, site 154 (Sn3)", "note": "Its defect led to a lower form of the cell.", "r²SCAN": 1.38, "HSE06": 1.87, "DD-PBE0": 2.6, "HISS": 3.4, "HSE06, relaxed": 1.99}, {"member": "cell 4, site 73 (Sn3)", "r²SCAN": 2.17, "HSE06": 2.21, "DD-PBE0": 2.91, "HISS": 3.26, "HSE06, relaxed": 2.28}, {"member": "cell 4, site 80 (Sn3)", "note": "Its own metals are Sn4.", "HSE06": 0.6}, {"member": "cell 5, site 112 (Sn3)", "r²SCAN": 1.84, "HSE06": 1.7, "DD-PBE0": 2.39, "HISS": 2.49}, {"member": "cell 5, site 114 (Sn3)", "note": "Its own metals are Sn4.", "r²SCAN": 1.33, "HSE06": 1.31, "DD-PBE0": 2.01, "HISS": 2.32, "HSE06, relaxed": 1.49}, {"member": "cell 5, site 87 (Sn3)", "note": "Its own metals are Sn4.", "r²SCAN": 1.33, "HSE06": 1.31, "DD-PBE0": 2.01, "HISS": 2.31, "HSE06, relaxed": 1.49}, {"member": "cell 5, site 96 (Sn3)", "note": "Its own metals are Sn2.", "r²SCAN": 1.06, "HSE06": 1.11, "DD-PBE0": 1.82, "HISS": 2.2, "HSE06, relaxed": 1.26}, {"member": "cell 6, site 104 (Sn3)", "r²SCAN": 1.71, "HSE06": 1.67, "DD-PBE0": 2.39, "HISS": 2.8}, {"member": "cell 6, site 119 (Sn3)", "note": "Its defect led to a lower form of the cell.", "r²SCAN": 2.1, "HSE06": 2.04, "DD-PBE0": 2.75, "HISS": 3.02, "HSE06, relaxed": 2.12}, {"member": "cell 6, site 133 (Sn3)", "note": "Its defect led to a lower form of the cell.", "r²SCAN": 1.35, "HSE06": 1.45, "DD-PBE0": 2.16, "HISS": 2.53, "HSE06, relaxed": 1.68}, {"member": "cell 6, site 149 (Sn3)", "r²SCAN": 1.96, "HSE06": 2.12, "DD-PBE0": 2.82, "HISS": 3.18, "HSE06, relaxed": 2.2}]}, {"quantity": "the formation energy at charge 0, in eV", "methods_and_checks": ["Plane-wave PAW DFT, in periodic amorphous cells of 52 to 72 metal atoms that a learned potential quenched and r²SCAN relaxed. r²SCAN found the structures, and the hybrids are single points there. DD-PBE0 has 1/ε∞ of exact exchange, and HISS is a double range-separated hybrid. \"HSE06, relaxed\" is no single point, but has each structure converged again in HSE06. At each charge DFT relaxed starting structures about the site, and for a full shell that stayed there a learned potential proposed more. The lowest form at the site was taken, which needn't be the lowest in the cell. Where hops were searched, it then settled, step by step, into any lower minimum that it reaches with its electrons kept, either over less than 0.2 eV or, if that minimum is no hop away, by a way no higher than its lowest hop. Values are for the settled form unless they say otherwise. A vacancy lies at that O site of the perfect film which is left over when all O are matched to those by the least movement, so it can move while trapped electrons stay on some of the same metals. An ionised one often settles at another site, and its main level then includes that move. Annealing, which wasn't done, would let an ionised one find lower sites and the glass close up further about it, and so raise its levels. Where no other start held two electrons, some moved metals or an O by 1 to 3 Å to make room for them, and how fast such a form arises is unknown. A formation energy has the Fermi level at the conduction edge, counts O from ½O₂ and H from ½H₂ at rest, and has Kumagai and Oba's correction for a charge's images. A level (q/q′) is the Fermi level at which those charges tie. Levels are counted from the same method's conduction edge in the perfect cell, with its atoms at rest, so a negative one is in the gap and a positive one in the band. A site that has no such form, as one that traps nothing, has no value. A random sample of defects was repeated, across some tens of amorphous oxides of In or Sn with various other cations. From each method's conduction edge, 136 levels lay on average 0.53 eV higher in r²SCAN than in the RPA with G₀W₀'s edge, and 0.38 higher in HSE06 (20 and 14% of G₀W₀'s gap). DD-PBE0's and HISS's differed from the RPA's by 2 and 4% of it (root mean squares), though their gaps are 19 and 23% wider. None of those was a one-electron level, or that of a hydroxyl's own search. Shallow forms may ionise in a larger cell. Nothing that this method gives for defects in this film has been checked against measurements. Against six measured amorphous oxides with Sn or Mg, HSE06's gaps were on average 31% too narrow, and HISS's and DD-PBE0's 12 and 15% off (root mean squares). What follows is of the same method in oxides of In, Ga and Zn alone. We found no measured thermodynamic level or formation energy of this defect in an amorphous film, so those and their trends with composition are unchecked. In crystalline ZnO, each method makes the vacancy deep, with no stable +1 charge, as is observed. Its filled level's depth there was 32% (1.0 eV) less than its absorption peak's energy in HSE06, which misses our bar of 0.8 eV, and 9 to 11% less in DD-PBE0 and HISS. With no bar set, 53 neutral vacancies' filled levels in amorphous InGaZnO₄ were compared with the mean optical depths of states in two sorts of transistor, which were put down to vacancies only by comparison with DFT. On average HSE06's were 17 and 31% too shallow, DD-PBE0's 36 and 13% too deep, and HISS's within 15%. HSE06's gap of amorphous InGaZnO₄ is 21% under measured ones, and DD-PBE0's and HISS's are 8 to 9% over."], "members": [{"member": "cell 1, site 103 (Sn3)", "note": "Its trapped form is shallow in r²SCAN.", "r²SCAN": 3.23, "HSE06": 2.97, "DD-PBE0": 3.01, "HISS": 3.42, "HSE06, relaxed": 2.96}, {"member": "cell 1, site 122 (Sn2)", "r²SCAN": 2.51, "HSE06": 2.27, "DD-PBE0": 2.3, "HISS": 2.75, "HSE06, relaxed": 2.25}, {"member": "cell 1, site 63 (Sn4)", "note": "Its trapped form is shallow in r²SCAN.", "r²SCAN": 3.08, "HSE06": 3.02, "DD-PBE0": 3.1, "HISS": 3.72, "HSE06, relaxed": 2.96}, {"member": "cell 1, site 82 (Sn3)", "r²SCAN": 3.58, "HSE06": 3.39, "DD-PBE0": 3.42, "HISS": 3.83, "HSE06, relaxed": 3.39}, {"member": "cell 2, site 129 (Sn3)", "r²SCAN": 3.33, "HSE06": 3.03, "DD-PBE0": 3.06, "HISS": 3.51, "HSE06, relaxed": 3.02}, {"member": "cell 2, site 149 (Sn3)", "note": "Its trapped form is shallow in r²SCAN.", "r²SCAN": 5.23, "HSE06": 5.15, "DD-PBE0": 5.23, "HISS": 5.95, "HSE06, relaxed": 5.09}, {"member": "cell 2, site 153 (Sn3)", "r²SCAN": 3.08, "HSE06": 2.8, "DD-PBE0": 2.84, "HISS": 3.16, "HSE06, relaxed": 2.81}, {"member": "cell 2, site 63 (Sn3)", "r²SCAN": 4.83, "HSE06": 4.48, "DD-PBE0": 4.51, "HISS": 4.96, "HSE06, relaxed": 4.47}, {"member": "cell 3, site 57 (Sn2)", "r²SCAN": 2.3, "HSE06": 1.95, "DD-PBE0": 1.96, "HISS": 2.15, "HSE06, relaxed": 1.94}, {"member": "cell 3, site 63 (Sn3)", "r²SCAN": 3.2, "HSE06": 3.07, "DD-PBE0": 3.11, "HISS": 3.65, "HSE06, relaxed": 3.04}, {"member": "cell 3, site 76 (Sn3)", "r²SCAN": 5.72, "HSE06": 5.25, "DD-PBE0": 5.3, "HISS": 5.82, "HSE06, relaxed": 5.19}, {"member": "cell 3, site 96 (Sn2)", "r²SCAN": 2.27, "HSE06": 2.01, "DD-PBE0": 2.03, "HISS": 2.3, "HSE06, relaxed": 1.99}, {"member": "cell 4, site 150 (Sn3)", "r²SCAN": 2.56, "HSE06": 2.25, "DD-PBE0": 2.28, "HISS": 2.57}, {"member": "cell 4, site 154 (Sn3)", "note": "Its defect led to a lower form of the cell.", "r²SCAN": 2.34, "HSE06": 2.43, "DD-PBE0": 2.47, "HISS": 3.13, "HSE06, relaxed": 2.37}, {"member": "cell 4, site 73 (Sn3)", "note": "Its trapped form is shallow in r²SCAN.", "r²SCAN": 3.22, "HSE06": 3.04, "DD-PBE0": 3.09, "HISS": 3.54}, {"member": "cell 4, site 80 (Sn3)", "note": "Its trapped form is shallow in r²SCAN.", "r²SCAN": 3.99, "HSE06": 3.77, "DD-PBE0": 3.82, "HISS": 4.23, "HSE06, relaxed": 3.77}, {"member": "cell 5, site 112 (Sn3)", "r²SCAN": 3.01, "HSE06": 2.63, "DD-PBE0": 2.65, "HISS": 2.82, "HSE06, relaxed": 2.67}, {"member": "cell 5, site 114 (Sn3)", "r²SCAN": 3.33, "HSE06": 3.16, "DD-PBE0": 3.2, "HISS": 3.7, "HSE06, relaxed": 3.15}, {"member": "cell 5, site 87 (Sn3)", "r²SCAN": 3.95, "HSE06": 3.75, "DD-PBE0": 3.79, "HISS": 4.25, "HSE06, relaxed": 3.79}, {"member": "cell 5, site 96 (Sn3)", "note": "Its trapped form is shallow in r²SCAN.", "r²SCAN": 2.42, "HSE06": 2.27, "DD-PBE0": 2.32, "HISS": 2.81, "HSE06, relaxed": 2.27}, {"member": "cell 6, site 104 (Sn3)", "r²SCAN": 2.22, "HSE06": 2.03, "DD-PBE0": 2.05, "HISS": 2.45}, {"member": "cell 6, site 119 (Sn3)", "note": "Its defect led to a lower form of the cell.", "r²SCAN": 2.02, "HSE06": 1.83, "DD-PBE0": 1.85, "HISS": 2.17, "HSE06, relaxed": 1.84}, {"member": "cell 6, site 133 (Sn3)", "note": "Its defect led to a lower form of the cell.", "r²SCAN": 2.14, "HSE06": 2.02, "DD-PBE0": 2.06, "HISS": 2.46, "HSE06, relaxed": 2.03}, {"member": "cell 6, site 149 (Sn3)", "note": "Its trapped form is shallow in r²SCAN.", "r²SCAN": 3.52, "HSE06": 3.46, "DD-PBE0": 3.54, "HISS": 4.21, "HSE06, relaxed": 3.42}], "agreement": {"margin": 0.05, "all methods": {"on_each_member's_sign": {"agree": 24, "disagree": 0}, "on_each_pair's_order": {"agree": 240, "disagree": 16, "too_close_to_tell": 20}}, "HSE06 against r²SCAN": {"on_each_member's_sign": {"agree": 24, "disagree": 0}, "on_each_pair's_order": {"agree": 250, "disagree": 6, "too_close_to_tell": 20}, "mean_difference": -0.21, "mean_absolute_difference_as_percent_of_the_mean_size": 6.8, "mean_absolute_difference_in_changes_between_members_as_percent_of_their_mean_size": 12.8}, "DD-PBE0 against r²SCAN": {"on_each_member's_sign": {"agree": 24, "disagree": 0}, "on_each_pair's_order": {"agree": 249, "disagree": 7, "too_close_to_tell": 20}, "mean_difference": -0.17, "mean_absolute_difference_as_percent_of_the_mean_size": 5.7, "mean_absolute_difference_in_changes_between_members_as_percent_of_their_mean_size": 14.1}, "HISS against r²SCAN": {"on_each_member's_sign": {"agree": 24, "disagree": 0}, "on_each_pair's_order": {"agree": 241, "disagree": 16, "too_close_to_tell": 19}, "mean_difference": 0.27, "mean_absolute_difference_as_percent_of_the_mean_size": 9.3, "mean_absolute_difference_in_changes_between_members_as_percent_of_their_mean_size": 26.7}, "HSE06, relaxed against r²SCAN": {"on_each_member's_sign": {"agree": 21, "disagree": 0}, "on_each_pair's_order": {"agree": 196, "disagree": 3, "too_close_to_tell": 11}, "mean_difference": -0.222, "mean_absolute_difference_as_percent_of_the_mean_size": 6.8, "mean_absolute_difference_in_changes_between_members_as_percent_of_their_mean_size": 11.9}}}, {"quantity": "the barrier of the lowest hop found at charge +2 (the vacancy moves), in eV", "methods_and_checks": ["Plane-wave PAW DFT, in periodic amorphous cells of 52 to 72 metal atoms that a learned potential quenched and r²SCAN relaxed. r²SCAN found the structures, and the hybrids are single points there. DD-PBE0 has 1/ε∞ of exact exchange, and HISS is a double range-separated hybrid. \"HSE06, relaxed\" is no single point, but has each structure converged again in HSE06. At each charge DFT relaxed starting structures about the site, and for a full shell that stayed there a learned potential proposed more. The lowest form at the site was taken, which needn't be the lowest in the cell. Where hops were searched, it then settled, step by step, into any lower minimum that it reaches with its electrons kept, either over less than 0.2 eV or, if that minimum is no hop away, by a way no higher than its lowest hop. Values are for the settled form unless they say otherwise. A vacancy lies at that O site of the perfect film which is left over when all O are matched to those by the least movement, so it can move while trapped electrons stay on some of the same metals. An ionised one often settles at another site, and its main level then includes that move. Annealing, which wasn't done, would let an ionised one find lower sites and the glass close up further about it, and so raise its levels. Where no other start held two electrons, some moved metals or an O by 1 to 3 Å to make room for them, and how fast such a form arises is unknown. A hop moves an O or H by over 1.5 Å to another site, or changes what an H is bonded to. It keeps any trapped electrons at every minimum and saddle on its way, and in r²SCAN has a barrier back of at least 0.15 eV. Its barrier is r²SCAN's highest saddle over the start, with no zero-point energy or correction for images. Where it has several, those within 0.1 eV of that one were tested too, and some lower ones, as where its prefactor is large. Its rate adds the waiting time over any of them that lengthens the wait by a quarter or more in some method. An untested one may still be the slowest. A rate is along that one way, and counts no time in any minimum but the start. A hop's end may fall further. A single hop may be undone, so these aren't the activation energies of diffusion. A hop is a site's lowest of its sort in r²SCAN, even where the defect would sooner ionise. A site has no value where none of that sort was converged, and may have none where its search suggests a lower one, so those that have one needn't be typical. Nor has it one in a method in which the hop is shallow, with a filled level at its start or a counted saddle over the conduction edge or within 0.3 eV of it. A random sample of defects was repeated, across some tens of amorphous oxides of In or Sn with various other cations. Against the RPA at the same structures, 227 barriers differed by 14% of their mean in r²SCAN, 8% in HSE06, 7% in DD-PBE0 and 18% in HISS (root mean squares). On average r²SCAN's were 7% lower, and HISS's 7% higher. The following tests are of the same methods in amorphous In–Ga–Zn oxides, and not in this film. Converged again in cells eight times as large, in r²SCAN at the lower cutoff, 61 barriers moved by 0.10 eV (root mean square; 12% of their mean), and most where the defect rearranges the film widely. Nine more had saddles whose filled level lay over r²SCAN's conduction edge or within 0.3 eV of it, and at least four of those ionised. Even with their electrons kept at the defect, the nine fell by 25% on average (17% in HSE06 at those structures), and two by over 75%. Nothing that this method gives for defects in this film has been checked against measurements. Against six measured amorphous oxides with Sn or Mg, HSE06's gaps were on average 31% too narrow, and HISS's and DD-PBE0's 12 and 15% off (root mean squares). What follows is of the same method in oxides of In, Ga and Zn alone. We found no measured barrier or rate that is known to be this defect's, so these values are unchecked. Models of films' anneals and transistors' drift that were built on like calculations have missed their tests against measurements."], "members": [{"member": "cell 1, site 103 (Sn3)", "r²SCAN": 0.33, "HSE06": 0.43, "DD-PBE0": 0.44, "HISS": 0.5, "HSE06, relaxed": 0.48}, {"member": "cell 1, site 122 (Sn2)", "HSE06": 0.86, "DD-PBE0": 0.87, "HISS": 0.98, "HSE06, relaxed": 0.86}, {"member": "cell 1, site 63 (Sn4)", "note": "Its own metals are Sn3.", "r²SCAN": 0.42, "HSE06": 0.42, "DD-PBE0": 0.42, "HISS": 0.49, "HSE06, relaxed": 0.43}, {"member": "cell 1, site 82 (Sn3)", "r²SCAN": 1.1, "HSE06": 1.42, "DD-PBE0": 1.45, "HISS": 1.92, "HSE06, relaxed": 1.41}, {"member": "cell 2, site 129 (Sn3)", "r²SCAN": 0.95, "HSE06": 0.92, "DD-PBE0": 0.92, "HISS": 0.89, "HSE06, relaxed": 0.91}, {"member": "cell 2, site 149 (Sn3)", "r²SCAN": 0.68, "HSE06": 0.47, "DD-PBE0": 0.46, "HISS": 0.27, "HSE06, relaxed": 0.46}, {"member": "cell 2, site 153 (Sn3)", "r²SCAN": 0.74, "HISS": 0.62, "HSE06, relaxed": 0.7}, {"member": "cell 2, site 63 (Sn3)", "note": "Its own metals are Sn2.", "r²SCAN": 1.93, "HSE06": 1.83, "DD-PBE0": 1.82, "HISS": 1.74, "HSE06, relaxed": 1.81}, {"member": "cell 3, site 57 (Sn2)", "note": "Its own metals are Sn3.", "r²SCAN": 1.06, "HSE06": 1.02, "DD-PBE0": 1.02, "HISS": 1.0, "HSE06, relaxed": 1.02}, {"member": "cell 3, site 63 (Sn3)", "r²SCAN": 1.18, "HSE06": 1.07, "DD-PBE0": 1.06, "HISS": 0.91, "HSE06, relaxed": 1.05}, {"member": "cell 3, site 76 (Sn3)", "r²SCAN": 0.45, "HSE06": 0.62, "DD-PBE0": 0.64, "HISS": 0.83, "HSE06, relaxed": 0.6}, {"member": "cell 3, site 96 (Sn2)", "note": "Its own metals are Sn4.", "r²SCAN": 0.32, "HSE06": 0.16, "DD-PBE0": 0.15, "HISS": -0.02, "HSE06, relaxed": 0.15}, {"member": "cell 4, site 150 (Sn3)", "r²SCAN": 0.9, "HSE06": 0.88, "DD-PBE0": 0.88, "HISS": 0.91, "HSE06, relaxed": 0.91}, {"member": "cell 4, site 154 (Sn3)", "note": "Its defect led to a lower form of the cell.", "r²SCAN": 1.25, "HSE06": 1.28, "HISS": 1.34}, {"member": "cell 4, site 73 (Sn3)", "r²SCAN": 0.27, "HSE06": 0.27, "DD-PBE0": 0.27, "HISS": 0.28, "HSE06, relaxed": 0.28}, {"member": "cell 4, site 80 (Sn3)", "note": "Its own metals are Sn4.", "r²SCAN": 0.28, "HSE06": 0.26, "DD-PBE0": 0.26, "HISS": 0.24, "HSE06, relaxed": 0.27}, {"member": "cell 5, site 112 (Sn3)", "r²SCAN": 0.61, "HSE06": 0.8, "DD-PBE0": 0.82, "HISS": 1.11}, {"member": "cell 5, site 114 (Sn3)", "note": "Its own metals are Sn4.", "r²SCAN": 0.93, "HSE06": 0.94, "DD-PBE0": 0.94, "HISS": 0.9, "HSE06, relaxed": 0.92}, {"member": "cell 5, site 87 (Sn3)", "note": "Its own metals are Sn4. This hop was found by the search from another site of its cell, which reached the same start.", "r²SCAN": 0.93, "HSE06": 0.94, "DD-PBE0": 0.94, "HISS": 0.9, "HSE06, relaxed": 0.92}, {"member": "cell 5, site 96 (Sn3)", "note": "Its own metals are Sn2.", "r²SCAN": 0.48, "HSE06": 0.63, "DD-PBE0": 0.64, "HISS": 0.83, "HSE06, relaxed": 0.59}, {"member": "cell 6, site 104 (Sn3)", "r²SCAN": 0.53, "HSE06": 0.57, "DD-PBE0": 0.58, "HISS": 0.59}, {"member": "cell 6, site 119 (Sn3)", "note": "Its defect led to a lower form of the cell.", "r²SCAN": 0.26, "HSE06": 0.29, "DD-PBE0": 0.3, "HISS": 0.34, "HSE06, relaxed": 0.29}, {"member": "cell 6, site 133 (Sn3)", "note": "Its defect led to a lower form of the cell.", "r²SCAN": 0.91, "HSE06": 0.96, "DD-PBE0": 0.97, "HISS": 1.1, "HSE06, relaxed": 0.96}, {"member": "cell 6, site 149 (Sn3)", "r²SCAN": 0.41, "HSE06": 0.47, "DD-PBE0": 0.48, "HISS": 0.52, "HSE06, relaxed": 0.47}]}, {"quantity": "the barrier of the lowest hop found at charge 0 (the vacancy moves), in eV", "methods_and_checks": ["Plane-wave PAW DFT, in periodic amorphous cells of 52 to 72 metal atoms that a learned potential quenched and r²SCAN relaxed. r²SCAN found the structures, and the hybrids are single points there. DD-PBE0 has 1/ε∞ of exact exchange, and HISS is a double range-separated hybrid. \"HSE06, relaxed\" is no single point, but has each structure converged again in HSE06. At each charge DFT relaxed starting structures about the site, and for a full shell that stayed there a learned potential proposed more. The lowest form at the site was taken, which needn't be the lowest in the cell. Where hops were searched, it then settled, step by step, into any lower minimum that it reaches with its electrons kept, either over less than 0.2 eV or, if that minimum is no hop away, by a way no higher than its lowest hop. Values are for the settled form unless they say otherwise. A vacancy lies at that O site of the perfect film which is left over when all O are matched to those by the least movement, so it can move while trapped electrons stay on some of the same metals. An ionised one often settles at another site, and its main level then includes that move. Annealing, which wasn't done, would let an ionised one find lower sites and the glass close up further about it, and so raise its levels. Where no other start held two electrons, some moved metals or an O by 1 to 3 Å to make room for them, and how fast such a form arises is unknown. A hop moves an O or H by over 1.5 Å to another site, or changes what an H is bonded to. It keeps any trapped electrons at every minimum and saddle on its way, and in r²SCAN has a barrier back of at least 0.15 eV. Its barrier is r²SCAN's highest saddle over the start, with no zero-point energy or correction for images. Where it has several, those within 0.1 eV of that one were tested too, and some lower ones, as where its prefactor is large. Its rate adds the waiting time over any of them that lengthens the wait by a quarter or more in some method. An untested one may still be the slowest. A rate is along that one way, and counts no time in any minimum but the start. A hop's end may fall further. A single hop may be undone, so these aren't the activation energies of diffusion. A hop is a site's lowest of its sort in r²SCAN, even where the defect would sooner ionise. A site has no value where none of that sort was converged, and may have none where its search suggests a lower one, so those that have one needn't be typical. Nor has it one in a method in which the hop is shallow, with a filled level at its start or a counted saddle over the conduction edge or within 0.3 eV of it. A random sample of defects was repeated, across some tens of amorphous oxides of In or Sn with various other cations. Against the RPA at the same structures, 227 barriers differed by 14% of their mean in r²SCAN, 8% in HSE06, 7% in DD-PBE0 and 18% in HISS (root mean squares). On average r²SCAN's were 7% lower, and HISS's 7% higher. The following tests are of the same methods in amorphous In–Ga–Zn oxides, and not in this film. Converged again in cells eight times as large, in r²SCAN at the lower cutoff, 61 barriers moved by 0.10 eV (root mean square; 12% of their mean), and most where the defect rearranges the film widely. Nine more had saddles whose filled level lay over r²SCAN's conduction edge or within 0.3 eV of it, and at least four of those ionised. Even with their electrons kept at the defect, the nine fell by 25% on average (17% in HSE06 at those structures), and two by over 75%. Nothing that this method gives for defects in this film has been checked against measurements. Against six measured amorphous oxides with Sn or Mg, HSE06's gaps were on average 31% too narrow, and HISS's and DD-PBE0's 12 and 15% off (root mean squares). What follows is of the same method in oxides of In, Ga and Zn alone. We found no measured barrier or rate that is known to be this defect's, so these values are unchecked. Models of films' anneals and transistors' drift that were built on like calculations have missed their tests against measurements."], "members": [{"member": "cell 1, site 122 (Sn2)", "note": "In r²SCAN it would probably ionise first.", "HSE06": 2.74, "DD-PBE0": 2.76, "HISS": 3.03}, {"member": "cell 3, site 96 (Sn2)", "note": "In r²SCAN it would probably ionise first.", "HSE06": 2.29, "DD-PBE0": 2.38, "HISS": 2.97, "HSE06, relaxed": 2.3}, {"member": "cell 5, site 112 (Sn3)", "note": "In r²SCAN it would probably ionise first.", "DD-PBE0": 1.42}, {"member": "cell 6, site 104 (Sn3)", "note": "In r²SCAN it would probably ionise first.", "r²SCAN": 2.41, "HSE06": 2.38, "DD-PBE0": 2.39, "HISS": 2.41}, {"member": "cell 6, site 119 (Sn3)", "note": "Its defect led to a lower form of the cell. In r²SCAN it would probably ionise first."}, {"member": "cell 6, site 133 (Sn3)", "note": "Its defect led to a lower form of the cell. In r²SCAN it would probably ionise first.", "r²SCAN": 2.6, "HSE06": 2.43, "DD-PBE0": 2.42, "HISS": 2.36, "HSE06, relaxed": 2.43}]}]}